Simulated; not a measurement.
{"material": "amorphous B₃₇Si₃₅Al₂₈ oxide", "family": "silicate glasses and oxynitrides", "design": {"base": "Al", "second": "B", "second_percent": 37, "third": "Si", "third_percent": 35, "fourth": null, "fourth_percent": 0, "nitrogen": 0}, "nominal_atomic_percent": {"Al": 10.47, "B": 13.83, "O": 62.62, "Si": 13.08}, "method": "One cell of this glass, which learned potentials quenched from the melt and DFT then relaxed. One cell's values scatter about the glass's. Springs kept the hot anions from pairing. So fast a quench leaves more disorder than a real glass has, and the composition may really crystallise or unmix. VASP then calculated the cells in r²SCAN+rVV10 at one k-point, without spin. A cell counts as relaxed if no force is over 0.15 eV/Å. A learned potential proposes how the ions follow a strain or a field, and directions in which it slides are pinned. That can leave one cell's modulus a fifth too high. The moduli are Voigt's averages, an upper bound. Neighbours are counted within 1.32 times the cation's usual distance to its three nearest anions, and their means are over the cations. The mean bond length averages each kind of bond's median. The formation energy is from the elements' crystals and molecules, whose runs had their own cutoff and k-meshes, with no correction. The electrons' responses are plain r²SCAN's. The spectrum is of independent electrons on a finer mesh, with the empty bands raised by HSE06's shift. Tauc's line is fitted where α is 30,000 to 200,000 per cm, and no gap is given where it ends well below the cells' lowest transitions. The index is at 633 nm, from ε∞ in a finite field, with that spectrum's dispersion.", "check_against_measurements": {"summary": "Against measurements on dense films and bulk glasses of oxides and oxynitrides, this method's mean error, and its root-mean-square error in a change, were: density 1% low and 5% (45 cases); Young's modulus 18% low and 21% (29 cases); index 1% high and 3% (34 cases); dielectric constant κ 3% low and 37% (76 cases); Tauc gap 13% low and 23% (31 cases, and 1 with no value). Over amorphous materials of all sorts, they were 1% high and 2% for 50 bond lengths, and 1% high and 13% for 53 coordination numbers. No formation energy or thermal conductivity was compared.", "properties": {"density": {"bar": "met", "least_change_taken_as_resolved": "12%"}, "Young's modulus": {"bar": "missed, with an error in a change of 21% (23% among films), against a bar of 11% and 64% for predicting no change", "least_change_taken_as_resolved": "26%"}, "refractive index": {"bar": "missed, with an error in a change of 4.1% among films, against a bar of 3.5% and 19% for predicting no change", "least_change_taken_as_resolved": "7%"}, "dielectric constant κ": {"bar": "missed, with an error in a change of 37% (45% among films), against a bar of 15% and 90% for predicting no change", "least_change_taken_as_resolved": "57%"}, "Tauc gap": {"bar": "missed, with an error in a change of 23%, against a bar of 9% and 39% for predicting no change", "least_change_taken_as_resolved": "26%"}, "mean bond length": {"bar": "missed, with an error in a change of 2.7% among films, against a bar of 2% and 22% for predicting no change", "least_change_taken_as_resolved": "4%"}, "mean coordination number": {"bar": "missed, with an error in a change of 13% (15% among films), against a bar of 10% and 69% for predicting no change", "least_change_taken_as_resolved": "17%"}}}, "atoms_in_the_cell": {"Al": 10, "B": 14, "O": 62, "Si": 13}, "density_g_per_cm3": 2.206, "youngs_modulus_gpa": 55.772, "mean_coordination": 3.622, "mean_bond_length_angstrom": 1.572, "formation_energy_ev_per_atom": -2.832, "static_dielectric_constant": 4.355, "refractive_index": 1.494, "tauc_gap_ev": 7.166, "bulk_modulus_gpa": 32.965, "shear_modulus_gpa": 22.894, "electronic_dielectric_constant": 2.208, "hse06_gap_between_levels_at_gamma_ev": 6.219, "failures": [], "structure_from_the_learned_potential": {"cubic_cell_side_angstrom": 11.031, "positions_angstrom": {"Al": [[1.631, 8.138, 3.934], [10.518, 1.853, 7.554], [3.763, 0.712, 7.876], [2.405, 0.11, 2.516], [6.63, 8.669, 2.418], [4.12, 3.351, 7.118], [0.024, 3.535, 5.103], [10.182, 7.133, 7.112], [9.424, 0.85, 4.887], [2.083, 8.433, 9.301]], "B": [[5.521, 5.756, 9.745], [3.684, 10.234, 0.003], [6.222, 7.912, 8.898], [1.434, 5.695, 9.967], [10.117, 5.079, 9.014], [1.776, 8.066, 6.712], [3.662, 6.041, 3.108], [0.972, 2.568, 2.678], [4.512, 7.938, 4.235], [10.226, 9.324, 8.795], [9.927, 9.52, 0.124], [0.998, 10.729, 8.189], [10.684, 6.216, 4.552], [9.238, 2.933, 9.804]], "O": [[2.9, 4.466, 7.622], [6.518, 3.839, 3.635], [4.176, 2.712, 3.981], [2.117, 4.821, 10.727], [6.672, 9.074, 9.413], [1.729, 8.716, 5.553], [9.619, 8.588, 7.902], [6.868, 2.065, 1.644], [1.441, 1.481, 2.058], [3.333, 5.578, 1.885], [5.283, 3.962, 6.018], [0.609, 5.047, 8.958], [9.741, 9.983, 9.887], [3.292, 7.373, 3.578], [7.36, 11.031, 0.007], [2.232, 0.148, 8.376], [9.893, 6.799, 5.44], [6.457, 6.69, 9.472], [4.792, 10.751, 10.299], [8.79, 3.674, 2.404], [1.479, 7.001, 10.026], [8.154, 10.902, 5.569], [1.329, 9.602, 2.862], [4.648, 10.385, 7.306], [4.523, 6.051, 10.65], [7.835, 7.46, 2.099], [9.731, 8.178, 0.347], [10.018, 5.977, 1.735], [1.066, 2.729, 4.029], [4.383, 8.454, 5.467], [4.357, 5.343, 4.014], [3.2, 0.24, 4.059], [5.656, 0.752, 4.905], [2.906, 8.349, 7.623], [5.881, 9.035, 0.911], [8.825, 2.272, 10.932], [3.403, 10.759, 1.194], [3.668, 1.729, 6.339], [0.908, 7.241, 7.281], [4.321, 2.308, 8.634], [0.968, 2.658, 7.962], [3.007, 9.218, 10.462], [0.57, 4.606, 6.325], [0.692, 9.459, 8.785], [0.331, 3.611, 1.951], [10.357, 10.362, 1.127], [10.277, 4.845, 4.094], [5.465, 7.871, 7.752], [7.039, 10.173, 3.226], [7.987, 1.609, 3.904], [0.758, 6.642, 3.923], [5.578, 7.845, 3.509], [10.367, 0.03, 3.724], [5.555, 4.499, 9.168], [9.263, 2.35, 8.599], [9.54, 5.862, 8.157], [10.965, 0.189, 7.542], [6.361, 2.209, 10.155], [10.092, 2.198, 5.819], [10.093, 8.457, 2.905], [9.62, 4.26, 9.968], [4.253, 3.516, 0.182]], "Si": [[7.398, 1.591, 0.185], [1.337, 4.168, 7.655], [3.564, 4.989, 0.396], [7.525, 2.834, 2.888], [4.128, 1.291, 4.78], [7.07, 0.171, 4.418], [9.372, 7.48, 1.785], [10.715, 9.936, 2.664], [10.143, 4.538, 2.433], [5.114, 3.962, 4.425], [4.425, 8.851, 7.021], [6.182, 9.957, 10.691], [5.091, 3.096, 9.878]]}}, "structure_relaxed_by_dft": {"cubic_cell_side_angstrom": 11.02, "positions_angstrom": {"Al": [[1.623, 8.147, 3.92], [10.486, 1.866, 7.539], [3.701, 0.742, 7.85], [2.417, 0.098, 2.526], [6.647, 8.627, 2.473], [4.135, 3.376, 7.137], [0.048, 3.526, 5.09], [10.156, 7.1, 7.093], [9.407, 0.869, 4.888], [2.048, 8.438, 9.303]], "B": [[5.557, 5.721, 9.645], [3.7, 10.185, 0.047], [6.256, 7.894, 8.882], [1.425, 5.697, 9.957], [10.097, 5.065, 9.009], [1.745, 8.061, 6.705], [3.677, 6.086, 3.074], [0.974, 2.54, 2.637], [4.502, 7.948, 4.26], [10.183, 9.298, 8.783], [9.878, 9.516, 0.125], [0.954, 10.727, 8.175], [10.7, 6.2, 4.534], [9.224, 2.938, 9.811]], "O": [[2.911, 4.475, 7.669], [6.496, 3.847, 3.623], [4.157, 2.725, 3.968], [2.136, 4.834, 10.709], [6.736, 9.029, 9.436], [1.689, 8.717, 5.546], [9.584, 8.543, 7.897], [6.847, 2.067, 1.643], [1.46, 1.455, 2.018], [3.406, 5.668, 1.822], [5.266, 3.987, 6.007], [0.606, 5.036, 8.949], [9.707, 9.971, 9.873], [3.291, 7.405, 3.57], [7.381, 10.983, 0.064], [2.183, 0.173, 8.361], [9.896, 6.778, 5.416], [6.511, 6.635, 9.373], [4.824, 10.659, 10.328], [8.775, 3.683, 2.398], [1.437, 7.004, 10.021], [8.137, 10.929, 5.592], [1.328, 9.614, 2.858], [4.606, 10.41, 7.309], [4.529, 6.049, 10.51], [7.852, 7.41, 2.19], [9.662, 8.175, 0.355], [10.041, 5.968, 1.715], [1.046, 2.696, 3.993], [4.351, 8.47, 5.487], [4.319, 5.349, 3.991], [3.171, 0.25, 4.086], [5.639, 0.769, 4.901], [2.871, 8.365, 7.628], [5.934, 8.946, 0.938], [8.814, 2.253, 10.929], [3.469, 10.691, 1.262], [3.651, 1.77, 6.333], [0.891, 7.219, 7.269], [4.299, 2.296, 8.635], [0.956, 2.659, 7.938], [2.948, 9.232, 10.474], [0.627, 4.604, 6.29], [0.659, 9.448, 8.764], [0.323, 3.581, 1.909], [10.32, 10.355, 1.129], [10.301, 4.828, 4.069], [5.433, 7.907, 7.781], [7.031, 10.151, 3.251], [7.976, 1.616, 3.895], [0.787, 6.632, 3.907], [5.587, 7.82, 3.563], [10.338, 0.033, 3.726], [5.598, 4.441, 9.108], [9.247, 2.381, 8.591], [9.524, 5.817, 8.121], [10.904, 0.194, 7.524], [6.351, 2.147, 10.139], [10.081, 2.216, 5.809], [10.118, 8.442, 2.897], [9.61, 4.265, 9.988], [4.295, 3.547, 0.175]], "Si": [[7.392, 1.56, 0.198], [1.346, 4.171, 7.652], [3.598, 5.026, 0.35], [7.509, 2.843, 2.882], [4.109, 1.312, 4.781], [7.055, 0.182, 4.429], [9.371, 7.459, 1.797], [10.704, 9.939, 2.66], [10.143, 4.525, 2.41], [5.091, 3.982, 4.414], [4.39, 8.87, 7.039], [6.222, 9.89, 10.718], [5.105, 3.067, 9.862]]}}, "run_times": ["melt and quench on the learned potential PET-MAD-S 1.6 (with VASP's single points, to correct its pressure), 5 runs (99 atoms): 6,099 to 6,509 s each on 4 vCPUs (AMD EPYC).", "r²SCAN+rVV10 relaxation in VASP, 6 runs (99 atoms): 337 to 682 s each on 16 vCPUs (AMD EPYC).", "r²SCAN response to a field in VASP, 4 runs (99 atoms): 739 to 1,536 s each on 16 vCPUs (AMD EPYC, Intel Xeon).", "r²SCAN response to a field in VASP (again, by damped steps, as the Born charges had missed their sum rule), 2 runs (99 atoms): 1,937 to 1,941 s each on 16 vCPUs (AMD EPYC).", "r²SCAN+rVV10 force constants in VASP, 4 runs (99 atoms): 357 to 694 s each on 16 vCPUs (AMD EPYC).", "r²SCAN+rVV10 elastic constants in VASP, 6 runs (99 atoms): 830 to 1,402 s each on 16 vCPUs (AMD EPYC).", "HSE06 levels in VASP, 4 runs (99 atoms): 103 to 206 s each on 16 vCPUs (AMD EPYC).", "r²SCAN optical spectrum in VASP, 4 runs (99 atoms): 322 to 597 s each on 16 vCPUs (AMD EPYC, Intel Xeon).", "melt and quench on the learned potential PET-MAD-S 1.6 (99 atoms): 7,493 s on 4 vCPUs (AMD EPYC)."]}